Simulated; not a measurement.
{"formula": "La2CoCuAu", "space_group": "Cmcm", "property": "magnetocrystalline anisotropy and orbital moments", "method": {"name": "r²SCAN with spin–orbit coupling, in the projected form, by second variation, summed by tetrahedra", "program": "dft", "known_error": "On 20 ferromagnetic metals in our tests, given their measured structures and orders, it had the measured easy direction for 16 and the anisotropy constant within a factor of two for 10, but another order can reverse its sign. r²SCAN has no unique form for spins that can tilt. On 60 random magnets with small cells, in the DFT code but with smearing, older PAW data and coarser k-meshes, the spin–orbit part in its multicollinear form, which we trust less, differed from the projected form's by a median of 21%, and had the other sign for 6. In the projected form, second variation came within 10% of self-consistent runs for 56 of the 58 of those that had both."}, "notes": ["These values belong to the calculated collinear order, which may well not be the real one, and another order would have others.", "With so heavy an element, second variation can be a third off a self-consistent result.", "The anisotropy is for 0 K, and includes the dipolar energy. We haven't tested the orbital moments against measurements.", "The remaining notes are on the crystal's structure and ground state.", "r²SCAN puts the magnetic metals Cr, Fe and Co too low in energy beside many of their compounds, so one that has been made can seem unstable, most of all where that element is among its competing phases.", "r²SCAN can give a metal moments that are too large, or that the real one lacks, and can choose the wrong order."], "caution": "Some of these results are doubtful; see the notes after them.", "values": {"anisotropy_constant_MJ_per_m3": 0.15, "anisotropy_energy_meV_per_magnetic_atom": 0.12, "easy_axis": "c", "hard_axis": "a", "direction_is_clear_of_the_k_point_error": false, "spin_magnetisation_T": 0.1, "orbital_moments_μB": {"spins along c": {"La": -0.016, "Co": 0.073}, "spins along b": {"La": -0.011, "Co": 0.068}}}, "structure": {"cell": {"a": 7.989, "b": 13.891, "c": 4.357}, "sites": [["La", "8g", 0.2436, 0.119, 0.25], ["Co", "4c", 0, 0.9707, 0.25], ["Cu", "4c", 0, 0.797, 0.25], ["Au", "4c", 0, 0.3128, 0.25]], "relaxed_in": "r²SCAN", "starting_structure": "a calculated one from the Alexandria database"}, "ground_state": {"method": "r²SCAN", "program": "dft", "energy_above_hull_meV_per_atom": 83, "magnetic_order": "ferromagnetic", "kind_of_order_is_decided_in_this_method": false}, "notes_on_the_results": {"notes": ["Spin–orbit coupling is added to the collinear state by second variation. In r²SCAN the spin moments within atomic spheres are La −0.07, Co 1.50 μB.", "The easiest direction comes out as c. Spins along b cost 0.117 meV per magnetic atom more, and along a, the hardest, 0.608. The barrier between the first two is K = 0.155 MJ/m³, to within about 0.119 from the k-points and how they are summed. K is too near its error, so which direction is easier isn't settled.", "In meV per magnetic atom, the energy along b less that along c is made of +0.070 from spin–orbit coupling in second variation with smearing, +0.029 from removing the smearing and +0.018 from the dipolar fields between the atoms (without a sample's shape). Half the change in each element's spin–orbit energy is La +0.055, Co +0.104, Cu −0.055, Au −0.026. That splits what two elements cause together equally between them, and would add up to the first part if second order were exact.", "Orbital moments are means over a site's atoms, projected on orthogonalised (Löwdin) atomic orbitals, in second variation, and positive where parallel to the atom's spin.", "The anisotropy field 2|K|/M would be 3.80 T and the hardness 4.31, but no field, magnetic hardness or energy product is given as a value, since K's sign isn't settled.", "The dipolar part is summed over the spin density of the run without spin–orbit coupling. It leaves out each atom's field on itself, taking an atom to be all the points that lie nearest to it.", "In its projected form, r²SCAN sees the spin density only along the direction that is being tested, so a tilt of the spins away from that direction has no exchange field.", "The finest k-mesh has 4,050 points. The directions' energies are summed on it by tetrahedra, which have no smearing but converge more slowly with the k-mesh. The density, the spin and orbital moments and the elements' shares have a Gaussian smearing of 0.1 eV. The PAW data and the cutoff, of 561 eV, are the defaults of the DFT code.", "The remaining notes are on the crystal's structure and ground state.", "The crystal's relaxation moved far from the starting structure.", "The crystal's relaxation began in space group P2_1/m with 10 atoms in the primitive cell, and ended within 0.03 Å of the higher symmetry of space group Cmcm.", "The magnetic order is undecided, since the lowest states are too close to rank with confidence."]}, "run_times": {"this_property": ["r²SCAN single point (10 atoms, 150 k-points, spin-polarised): 37 s on 8 vCPUs (Intel Xeon).", "NumPy and SciPy, dipolar sum over the spin density: 5 s on 8 vCPUs (Intel Xeon).", "r²SCAN single point with force-theorem magnetic anisotropy, continued from the converged state, 2 runs (10 atoms, 150 k-points, spin-polarised): 5.2 min (1,200-point k-mesh for the non-self-consistent bands) and 14 min (4,050-point k-mesh for the non-self-consistent bands) on 8 vCPUs (Intel Xeon).", "Together these used 2.6 vCPU-hours."]}}